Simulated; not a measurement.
{"fragment": "CH", "formula": "CH", "face": "CoSi₂(111)", "about": "Part of a network of reactions for the thermal atomic layer deposition of CoSi2 on itself. The slab was cut from the crystal at rev-vdW-DF2's lattice (a = 5.349 Å), and is 10.7 Å thick, with its lowest 50% of atoms held and Si outermost. In rev-vdW-DF2 it had the lowest surface energy of 18 endings of 9 low-index faces that aren't polar, each in its smallest cell, at chemical potentials midway between those of the film's equilibria with its two neighbouring solids. In rev-vdW-DF2's tests of this slab with Cl, CO and an adatom, a finer k-mesh than the energies' moved an energy of adsorption by up to 0.02 eV (1.6%), a wider cell (where the site was the same) by 0.01 eV (1.2%), and more held layers by 0.09 eV (7.5%), where the percentages are of those energies' mean size.", "method": "Plane-wave PAW DFT. rev-vdW-DF2 made the structures and vibrations, from starts that learned potentials proposed, and r²SCAN+rVV10, optB88-vdW and RPBE are single points on those structures. optB88-vdW is close kin to rev-vdW-DF2, so their agreement shows little, and RPBE has no dispersion, so it binds large fragments too weakly. A star marks what is adsorbed. Each fragment is alone in its cell on a clean face, where a film that grows is crowded and rough. Energies are electronic, with no zero-point energy unless they say so. The slab is Co36Si72, with its lowest 54 atoms held, in a cell of 1.12 nm² by 25 Å, with a dipole correction. Its k-mesh is 2×2 shifted for structures and 3×3 shifted for energies, which are extrapolated from a Gaussian smearing of 0.2 eV. Each energy had a search for lower electronic states. rev-vdW-DF2's also tested for a magnet, and the other methods have spin only where it found one. Free molecules and solids were relaxed in rev-vdW-DF2 too, in cells and meshes of their own, and each method has one cutoff for them and the slab. Atoms count as bonded within 1.22 times the sum of their covalent radii plus 0.1 Å, and hollows of different stacking aren't told apart. Wavenumbers are with the slab held still, so by the reduced mass the stretch of a bond to one of its atoms is too low, by up to about half where that atom is much the lighter.", "search": "The learned potential PET-MAD relaxed 32 starts, which were made by docking it at random sites. It then tried 16 changes to the lowest. Another learned potential relaxed 48 more starts. DFT relaxed 3 of the proposed structures.", "known_errors": ["Against 9 binding energies of H, O and small molecules on Ru, Rh and Ir, derived from measurements, the mean absolute error was 0.33 eV (29% of the mean size) in rev-vdW-DF2, 0.49 (43%) in r²SCAN+rVV10, 0.33 (29%) in optB88-vdW and 0.29 (25%) in RPBE. In rev-vdW-DF2, all of them were too strong. RPBE's error is mostly that of NH₃ and two alkanes, which it binds too weakly or not at all. In rev-vdW-DF2, 7 differences between them of over 0.2 eV (0.61 on average) were 25% off, and 100% had the right sign. So rev-vdW-DF2 missed our pass mark (0.2 eV and 25%, with differences under 50% off and 85% right in sign). Trends between faces are barely tested. No measured case had a halogen, a precursor or a large ligand, or was on Mo or a compound.", "A random 75 early fragments were searched again, about three times as hard and from another seed. In rev-vdW-DF2 that found a state over 0.1 eV lower (3% of a mean formation energy) in 6 of them, by at most 0.8 eV. The larger ones among them had had about 50 to 65 starts on PET-MAD, where later ones have 112."], "formation_energy_eV": {"reaction": "CH4(g) → CH* + 1.5 H2(g)", "rev-vdW-DF2": 1.89, "r²SCAN+rVV10": 1.9, "optB88-vdW": 1.95, "RPBE": 2.31, "range": "0.42 eV, 21% of their mean size (0.06 eV without RPBE)", "signs": "agree"}, "in_rev-vdW-DF2": {"bonded": "C to 2 Co and 2 Si", "bonds_to_the_slab_Å": {"C1–Si(s)": [1.78, 2.06], "C1–Co(s)": [2.03, 2.04]}, "own_bonds_Å": {"C1–H2": 1.09}, "bader_charge_e": -1.43, "bader_charges_e": {"C1": -1.5, "H2": 0.07}, "work_function_eV": {"clean": 5.15, "with_it": 4.88}, "d_band_centre_of_the_bonded_atoms_when_clean_eV": -1.26, "largest_move_of_a_slab_atom_Å": 0.54, "wavenumbers_cm-1": "383 401 699 868 884 3031", "poses_and_their_eV_above_it_on_the_structures_mesh": [["C to 2 Co and 2 Si", 0.0], ["C to 1 Co and 2 Si", 0.15], ["C to 1 Co and 1 Si", 0.33]], "structure_Å": "C1 0.00 0.00 0.37; H2 -0.56 -0.32 1.25; Si(s) -0.85 -0.49 -1.44; Co(s) 1.08 -1.44 -0.57; Co(s) -0.71 1.66 -0.57; Si(s) 1.54 0.90 0.29"}, "run_times": ["a search for a fragment's poses with the learned potential PET-MAD (110 atoms): 240 s on 16 vCPUs (AMD EPYC).", "relaxations with a learned potential, and not DFT (110 atoms): 3 s on one shared H100.", "rev-vdW-DF2 relaxation of a slab, 4 runs (108 to 110 atoms): 32 to 122 s each on 16 vCPUs (AMD EPYC).", "rev-vdW-DF2 single point on a slab, with a search for lower electronic states, 3 runs (108 to 110 atoms): 21 to 425 s each on 16 vCPUs (AMD EPYC).", "r²SCAN+rVV10 single point on a slab, with a search for lower electronic states, 2 runs (108 to 110 atoms): 135 to 211 s each on 16 vCPUs (AMD EPYC).", "optB88-vdW single point on a slab, with a search for lower electronic states, 2 runs (108 to 110 atoms): 38 to 64 s each on 16 vCPUs (AMD EPYC).", "RPBE single point on a slab, with a search for lower electronic states, 2 runs (108 to 110 atoms): 31 to 65 s each on 16 vCPUs (AMD EPYC).", "rev-vdW-DF2 force constants of an adsorbate by finite differences in the DFT code (110 atoms): 227 s on 16 vCPUs (AMD EPYC)."]}